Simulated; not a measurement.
{"formula": "MnCu6Zn2", "space_group": "C2/m", "property": "electric field gradients and quadrupole couplings", "method": {"name": "r²SCAN", "program": "dft", "known_error": "In our tests on 74 crystals, none a known magnet or with a U, 83 quadrupole couplings lay typically 10% from the measured ones, but small ones can be far off, and in four salts with nearly degenerate d orbitals Fe's Mössbauer splittings were mostly 1.6 to 3 times too large."}, "notes": ["The gradients are for atoms at rest. Vzz is the tensor's principal value of largest size. A coupling is the size of eQVzz/h, for the isotope's tabulated quadrupole moment Q (Stone, IAEA, INDC(NDS)-0833, 2021). A site's number counts its element's sites in the structure's order.", "The gradients are those of the magnetic state, whose order, uneven filling of the orbitals or slight distortion can give a site a gradient or an asymmetry that the structure's symmetry forbids. Where it makes a site's atoms differ, the largest is given. An NQR line leaves out the hyperfine field of that order, which would split it.", "The remaining notes are on the crystal's structure and ground state.", "r²SCAN can give a metal moments that are too large, or that the real one lacks, and can choose the wrong order."], "caution": "Some of these results are doubtful; see the notes after them.", "values": {"sites": {"Mn": {"Vzz_1e21_V_per_m2": 0.61, "asymmetry": 0.54, "isotope": "55Mn", "quadrupole_coupling_size_MHz": 4.88, "highest_NQR_line_MHz": 1.39}, "Cu1": {"Vzz_1e21_V_per_m2": -0.57, "asymmetry": 0.01, "Vzz_axis": "at 30° to its shortest bond (to Cu)", "isotope": "63Cu", "quadrupole_coupling_size_MHz": 3.02, "highest_NQR_line_MHz": 1.51}, "Cu2": {"Vzz_1e21_V_per_m2": -0.74, "asymmetry": 0.49, "Vzz_axis": "at 24° to its shortest bond (to Cu)", "isotope": "63Cu", "quadrupole_coupling_size_MHz": 3.93, "highest_NQR_line_MHz": 2.04}, "Cu3": {"Vzz_1e21_V_per_m2": -0.75, "asymmetry": 0.14, "Vzz_axis": "at 69° to its shortest bond (to Zn)", "isotope": "63Cu", "quadrupole_coupling_size_MHz": 3.99, "highest_NQR_line_MHz": 2.0}, "Zn": {"Vzz_1e21_V_per_m2": 0.41, "asymmetry": 1.0, "isotope": "67Zn", "quadrupole_coupling_size_MHz": 1.21, "highest_NQR_line_MHz": 0.32}}}, "structure": {"cell": {"a": 8.157, "b": 3.633, "c": 7.812, "beta": 107.85}, "sites": [["Mn", "2a", 0, 0, 0], ["Cu", "4i", 0.0052, 0, 0.3385], ["Cu", "4i", 0.3364, 0, 0.4447], ["Cu", "4i", 0.3362, 0, 0.1138], ["Zn", "4i", 0.3246, 0, 0.7686]], "relaxed_in": "r²SCAN", "starting_structure": "a calculated one from the Alexandria database"}, "ground_state": {"method": "r²SCAN", "program": "dft", "energy_above_hull_meV_per_atom": 24, "magnetic_order": "antiferromagnetic"}, "notes_on_the_results": {"notes": ["At Cu2, a coarser mesh of k-points changes the gradient by 5%.", "By Löwdin's projections, Cu1's d orbitals hold 9.80 electrons, and dxy + dx²−y² − (dxz + dyz)/2 − dz² is +0.01, with z along the axis of Vzz; Cu2's d orbitals hold 9.82 electrons, and dxy + dx²−y² − (dxz + dyz)/2 − dz² is −0.01, with z along the axis of Vzz; Cu3's d orbitals hold 9.78 electrons, and dxy + dx²−y² − (dxz + dyz)/2 − dz² is −0.01, with z along the axis of Vzz. These counts move charge from anions to cations, so they compare only between sites with like neighbours, and to about 0.03 electron. A positive imbalance makes Vzz more positive, but uneven p orbitals, which aren't counted, often outweigh it.", "At Mn and Zn, a coarser mesh of k-points may change the gradient by up to a quarter, or by 0.04 × 10²¹ V/m² where it is small.", "Where the asymmetry is near 1, Vzz's sign and axis say little."]}, "run_times": {"this_property": ["r²SCAN single point with electric field gradients, 2 runs (18 atoms, spin-polarised): 31 s (480 k-points) and 87 s (972 k-points) on 16 vCPUs (AMD EPYC).", "r²SCAN single point (18 atoms, 480 k-points, spin-polarised): 72 s on 16 vCPUs (Intel Xeon).", "Together these used 51 vCPU-minutes."]}}